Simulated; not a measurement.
{"series": "Capture at the levels of O_i–O_i in Hf₀.₅Zr₀.₅O₂ in hafnia's polar orthorhombic form, with Hf and Zr in alternate (001) planes", "what_changes": "the charge", "about": "These values are gathered from the members' own records, and the series may have further members that aren't given here. A pair of members is compared in the methods that have both. The methods disagree on it if two put it in opposite orders, each by more than any stated margin, and it's otherwise too close to tell if one is within that margin. Signs are counted likewise. A percentage is null where the mean size is within the margin. Agreement between methods doesn't show that they're right.", "quantities": [{"quantity": "the level above the valence band, in eV", "methods_and_checks": ["DFT, in supercells of 120 to 224 sites, with the screened hybrid HSE06, r²SCAN with 1/ε∞ of exact exchange (DD-r²SCAN), the middle-range hybrid HISS and plain r²SCAN. Each has its own band edges and its own curves, along the line between the two charges' minima. A small v is a vacancy. HSE06's levels passed their lab check, missing 55 measured ones, mostly in Si, Ge and GaN, by 0.13 eV on average (10% of the gap), while HISS's and r²SCAN's failed it. HSE06's differences within a host missed by 0.14 eV, nearly their own mean size, its only three in oxides were about 0.4 eV too shallow, and no gate oxide or silicon nitride was checked."], "members": [{"member": "(+3/+2)", "note": "+3 is never the stable charge. Its own record has further notes. It's outside the gap in r²SCAN.", "HSE06": 0.49, "DD-r²SCAN": 0.79, "HISS": 0.91, "r²SCAN": -0.17}, {"member": "(+1/0)", "note": "+1 is never the stable charge.", "HSE06": 0.95, "DD-r²SCAN": 1.26, "HISS": 1.38, "r²SCAN": 0.34}, {"member": "(0/-1)", "note": "-1 is never the stable charge among the forms that keep its name. Its own record has further notes.", "HSE06": 2.83, "DD-r²SCAN": 3.04, "HISS": 3.51, "r²SCAN": 1.76}], "agreement": {"margin": 0.03, "all methods": {"on_each_pair's_order": {"disagree": 0}}, "DD-r²SCAN against HSE06": {"on_each_member's_sign": {"disagree": 0}, "on_each_pair's_order": {"disagree": 0}, "mean_difference": 0.273, "mean_absolute_difference_as_percent_of_the_mean_size": 19.2, "mean_absolute_difference_in_changes_between_members_as_percent_of_their_mean_size": 4.3}, "HISS against HSE06": {"on_each_member's_sign": {"disagree": 0}, "on_each_pair's_order": {"disagree": 0}, "mean_difference": 0.51, "mean_absolute_difference_as_percent_of_the_mean_size": 35.8, "mean_absolute_difference_in_changes_between_members_as_percent_of_their_mean_size": 11.1}, "r²SCAN against HSE06": {"on_each_pair's_order": {"disagree": 0}, "mean_difference": -0.78, "mean_absolute_difference_as_percent_of_the_mean_size": 54.8, "mean_absolute_difference_in_changes_between_members_as_percent_of_their_mean_size": 19.7}}}, {"quantity": "the mean of the two charges' relaxation energies, in eV", "methods_and_checks": ["DFT, in supercells of 120 to 224 sites, with the screened hybrid HSE06, r²SCAN with 1/ε∞ of exact exchange (DD-r²SCAN), the middle-range hybrid HISS and plain r²SCAN. Each has its own band edges and its own curves, along the line between the two charges' minima. A small v is a vacancy. These missed their lab check: 20 in HSE06, mostly in GaN, were too large by 0.17 eV on average (53% of their mean), as an offset and not a factor, though changes within a host were good to 28%."], "members": [{"member": "(+3/+2)", "note": "+3 is never the stable charge. Its own record has further notes. HSE06's, DD-r²SCAN's and r²SCAN's rest on an extended curve.", "HSE06": 1.38, "DD-r²SCAN": 1.43, "HISS": 1.56, "r²SCAN": 1.11}, {"member": "(+1/0)", "note": "+1 is never the stable charge. r²SCAN's rests on an extended curve.", "HSE06": 1.13, "DD-r²SCAN": 1.18, "HISS": 1.36, "r²SCAN": 0.77}, {"member": "(0/-1)", "note": "-1 is never the stable charge among the forms that keep its name. Its own record has further notes. HSE06's, DD-r²SCAN's, HISS's and r²SCAN's rest on an extended curve.", "HSE06": 3.4, "DD-r²SCAN": 3.51, "HISS": 3.94, "r²SCAN": 2.8}], "agreement": {"margin": 0.03, "all methods": {"on_each_member's_sign": {"disagree": 0}, "on_each_pair's_order": {"disagree": 0}}, "DD-r²SCAN against HSE06": {"on_each_member's_sign": {"disagree": 0}, "on_each_pair's_order": {"disagree": 0}, "mean_difference": 0.07, "mean_absolute_difference_as_percent_of_the_mean_size": 3.6, "mean_absolute_difference_in_changes_between_members_as_percent_of_their_mean_size": 2.6}, "HISS against HSE06": {"on_each_member's_sign": {"disagree": 0}, "on_each_pair's_order": {"disagree": 0}, "mean_difference": 0.317, "mean_absolute_difference_as_percent_of_the_mean_size": 16.1, "mean_absolute_difference_in_changes_between_members_as_percent_of_their_mean_size": 15.9}, "r²SCAN against HSE06": {"on_each_member's_sign": {"disagree": 0}, "on_each_pair's_order": {"disagree": 0}, "mean_difference": -0.41, "mean_absolute_difference_as_percent_of_the_mean_size": 20.8, "mean_absolute_difference_in_changes_between_members_as_percent_of_their_mean_size": 14.5}}}, {"quantity": "the classical barrier to capturing an electron, in eV, where the level is in the gap and the curves give one under 2.5", "methods_and_checks": ["DFT, in supercells of 120 to 224 sites, with the screened hybrid HSE06, r²SCAN with 1/ε∞ of exact exchange (DD-r²SCAN), the middle-range hybrid HISS and plain r²SCAN. Each has its own band edges and its own curves, along the line between the two charges' minima. A small v is a vacancy. These missed their lab check: half of 16 in HSE06 were 0.12 to 2.3 eV where the measured activation energy is under 0.09, so a high one doesn't show that the real capture is slow."], "members": [{"member": "(+3/+2)", "note": "+3 is never the stable charge. Its own record has further notes. HSE06's is over 2.5."}, {"member": "(+1/0)", "note": "+1 is never the stable charge."}, {"member": "(0/-1)", "note": "-1 is never the stable charge among the forms that keep its name. Its own record has further notes. HSE06's, DD-r²SCAN's, HISS's and r²SCAN's rest on an extended curve.", "DD-r²SCAN": 0.05, "r²SCAN": 0.06}]}, {"quantity": "the classical barrier to capturing a hole, in eV, where the level is in the gap and the curves give one under 2.5", "methods_and_checks": ["DFT, in supercells of 120 to 224 sites, with the screened hybrid HSE06, r²SCAN with 1/ε∞ of exact exchange (DD-r²SCAN), the middle-range hybrid HISS and plain r²SCAN. Each has its own band edges and its own curves, along the line between the two charges' minima. A small v is a vacancy. These missed their lab check: half of 16 in HSE06 were 0.12 to 2.3 eV where the measured activation energy is under 0.09, so a high one doesn't show that the real capture is slow."], "members": [{"member": "(+3/+2)", "note": "+3 is never the stable charge. Its own record has further notes. DD-r²SCAN's rests on an extended curve.", "DD-r²SCAN": 0.07, "HISS": 0.07}, {"member": "(+1/0)", "note": "+1 is never the stable charge. DD-r²SCAN's, HISS's and r²SCAN's rest on an extended curve.", "HSE06": 0.0, "DD-r²SCAN": 0.02, "HISS": 0.0, "r²SCAN": 0.05}, {"member": "(0/-1)", "note": "-1 is never the stable charge among the forms that keep its name. Its own record has further notes.", "HSE06": 0.0, "DD-r²SCAN": 0.01, "HISS": 0.0, "r²SCAN": 0.03}]}]}